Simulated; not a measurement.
{"formula": "ScPd2Al", "space_group": "P4/mmm", "property": "Bader charges", "method": {"name": "r²SCAN, with Bader's analysis of the density", "program": "our DFT code", "known_error": "In our tests on over 100 crystals, our DFT code's and VASP's mean charges of an element differed by 0.01 e in the median, and by about 0.3 e at most, in perchlorates, where our DFT code's match a calculation with all the electrons."}, "notes": ["A Bader charge is not an oxidation state: in a salt it's usually smaller, and in an alloy it also counts how the atoms share the space.", "Our own script averages the atoms' charges, and gives any maximum of the density on a bond between two like atoms of a non-metal or metalloid to those atoms.", "Electrons between the atoms, as in an electride, count as an atom's unless the density has a maximum there."], "values": {"mean_charges_e": {"Sc": 1.6, "Pd": -1.61, "Al": 1.61}, "mean_basin_volumes_Å3": {"Sc": 10.5, "Pd": 22.9, "Al": 7.9}}, "structure": {"cell": {"a": 3.179, "c": 6.352}, "sites": [["Sc", "1a", 0, 0, 0], ["Pd", "2h", 0.5, 0.5, 0.2721], ["Al", "1b", 0, 0, 0.5]], "relaxed_in": "r²SCAN", "starting_structure": "a calculated one from the Alexandria database"}, "ground_state": {"method": "r²SCAN", "program": "our DFT code", "energy_above_hull_meV_per_atom": 77, "magnetic_order": "none"}, "notes_on_the_results": {"notes": ["The remaining notes are on the crystal's structure and ground state.", "The crystal lies 77 meV per atom above another structure of this formula, one from the Materials Project in space group Fm-3m."]}, "run_times": {"this_property": ["Our DFT code, r²SCAN single point with Bader charges (4 atoms, 3,150 k-points): 21 s on 4 vCPUs (Intel Xeon)."]}}